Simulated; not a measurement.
{"formula": "Ra3TiS5", "space_group": "I4/mcm", "property": "electric field gradients and quadrupole couplings", "method": {"name": "r²SCAN+rVV10", "program": "dft", "known_error": "In our tests on 74 crystals, 83 quadrupole couplings of various elements lay typically 10% from the measured ones, and within 25% four times in five, though small ones can be far off."}, "notes": ["The gradients are for atoms at rest. Vzz is the tensor's principal value of largest size. A coupling is the size of eQVzz/h, for the isotope's tabulated quadrupole moment Q (Stone, IAEA, INDC(NDS)-0833, 2021). A site's number counts its element's sites in the structure's order.", "We haven't compared a gradient at Ra1 and Ra2 with measurement, so the known error doesn't cover it.", "The values leave out spin–orbit coupling.", "The remaining notes are on the crystal's structure and ground state.", "Nearly all the compounds of Ra from which the hull is built are copies of like elements' compounds, so a missing competing phase is likelier than usual.", "The gap in r²SCAN+rVV10 is typically 20 to 30% too narrow, by our tests."], "structure": {"cell": {"a": 8.66, "c": 14.039}, "sites": [["Ra", "4a", 0, 0, 0.25], ["Ra", "8h", 0.1625, 0.6625, 0], ["Ti", "4b", 0, 0.5, 0.25], ["S", "4c", 0, 0, 0], ["S", "16l", 0.1463, 0.6463, 0.3458]], "relaxed_in": "r²SCAN+rVV10", "starting_structure": "a guess, made by putting other elements into another crystal's structure, with its cell estimated from like compounds, by learned potentials and a fit to DFT's volumes"}, "values": {"sites": {"Ra1": {"Vzz_1e21_V_per_m2": -11.1, "asymmetry": 0.0}, "Ra2": {"Vzz_1e21_V_per_m2": -23.7, "asymmetry": 0.34}, "Ti": {"Vzz_1e21_V_per_m2": -1.17, "asymmetry": 0.0, "Vzz_axis": "along c", "isotope": "49Ti", "quadrupole_coupling_size_MHz": 7.0, "highest_NQR_line_MHz": 1.5}, "S1": {"Vzz_1e21_V_per_m2": 1.88, "asymmetry": 0.0, "isotope": "33S", "quadrupole_coupling_size_MHz": 3.15, "highest_NQR_line_MHz": 1.57}, "S2": {"Vzz_1e21_V_per_m2": -1.35, "asymmetry": 0.8, "isotope": "33S", "quadrupole_coupling_size_MHz": 2.26, "highest_NQR_line_MHz": 1.24}}}, "ground_state": {"method": "r²SCAN+rVV10", "program": "dft", "energy_above_hull_meV_per_atom": 0, "magnetic_order": "none"}, "run_times": {"this_property": ["r²SCAN+rVV10 single point with electric field gradients (18 atoms, 75 k-points): 56 s on 4 vCPUs (Intel Xeon)."]}}